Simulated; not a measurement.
{"formula": "Gd7LuO12", "space_group": "I2_12_12_1", "property": "electric field gradients and quadrupole couplings", "method": {"name": "r²SCAN", "program": "dft", "known_error": "In our tests on 74 crystals, none a known magnet or with a U, 83 quadrupole couplings lay typically 10% from the measured ones, but small ones can be far off, and in four salts with nearly degenerate d orbitals Fe's Mössbauer splittings were mostly 1.6 to 3 times too large."}, "notes": ["The gradients are for atoms at rest. Vzz is the tensor's principal value of largest size. A coupling is the size of eQVzz/h, for the isotope's tabulated quadrupole moment Q (Stone, IAEA, INDC(NDS)-0833, 2021). A site's number counts its element's sites in the structure's order.", "Spin–orbit coupling is left out, which can move the gradients at and beside Gd and Lu. In our tests it moved some heavy elements' by next to nothing, and Bi's in Bi₂Se₃ by over half.", "The gradients are those of the magnetic state, whose order, uneven filling of the orbitals or slight distortion can give a site a gradient or an asymmetry that the structure's symmetry forbids. Where it makes a site's atoms differ, the largest is given. An NQR line leaves out the hyperfine field of that order, which would split it.", "The remaining notes are on the crystal's structure and ground state.", "The gap in r²SCAN is typically 20 to 30% too narrow, by our tests.", "r²SCAN can choose the wrong magnetic order, or give one to a crystal that really has none."], "caution": "Some of these results are doubtful; see the notes after them.", "structure": {"cell": {"a": 10.739, "b": 10.742, "c": 10.755}, "sites": [["Gd", "4a", 0.0312, 0, 0.25], ["Gd", "4b", 0.25, 0.4706, 0], ["Gd", "4b", 0.25, 0.9683, 0], ["Gd", "4c", 0, 0.25, 0.0297], ["Gd", "4c", 0, 0.25, 0.5332], ["Gd", "8d", 0.2471, 0.2494, 0.7518], ["Lu", "4a", 0.5324, 0, 0.25], ["O", "8d", 0.1049, 0.3543, 0.877], ["O", "8d", 0.1107, 0.1518, 0.3794], ["O", "8d", 0.1169, 0.1055, 0.6537], ["O", "8d", 0.1215, 0.3906, 0.1502], ["O", "8d", 0.1498, 0.38, 0.6121], ["O", "8d", 0.1508, 0.1209, 0.1084]], "relaxed_in": "r²SCAN", "starting_structure": "a guess, made by putting other elements into another crystal's structure, and relaxing or resizing it with learned potentials"}, "values": {"sites": {"Gd1": {"Vzz_1e21_V_per_m2": -13.4, "asymmetry": 0.49, "isotope": "155Gd", "quadrupole_coupling_size_MHz": 412, "highest_NQR_line_MHz": 214}, "Gd2": {"Vzz_1e21_V_per_m2": -14.9, "asymmetry": 0.15, "isotope": "155Gd", "quadrupole_coupling_size_MHz": 456, "highest_NQR_line_MHz": 229}, "Gd3": {"Vzz_1e21_V_per_m2": -14.5, "asymmetry": 0.45, "isotope": "155Gd", "quadrupole_coupling_size_MHz": 446, "highest_NQR_line_MHz": 230}, "Gd4": {"Vzz_1e21_V_per_m2": -12.0, "asymmetry": 0.45, "isotope": "155Gd", "quadrupole_coupling_size_MHz": 368, "highest_NQR_line_MHz": 190}, "Gd5": {"Vzz_1e21_V_per_m2": -11.5, "asymmetry": 0.41, "isotope": "155Gd", "quadrupole_coupling_size_MHz": 353, "highest_NQR_line_MHz": 181}, "Gd6": {"Vzz_1e21_V_per_m2": 26.0, "asymmetry": 0.16, "isotope": "155Gd", "quadrupole_coupling_size_MHz": 799, "highest_NQR_line_MHz": 401}, "Lu": {"Vzz_1e21_V_per_m2": -10.3, "asymmetry": 0.03, "isotope": "175Lu", "quadrupole_coupling_size_MHz": 872, "highest_NQR_line_MHz": 187}, "O1": {"Vzz_1e21_V_per_m2": 1.51, "asymmetry": 0.57, "Vzz_axis": "at 26° to its shortest bond (to Lu)", "isotope": "17O", "quadrupole_coupling_size_MHz": 0.936, "highest_NQR_line_MHz": 0.266}, "O2": {"Vzz_1e21_V_per_m2": 1.38, "asymmetry": 0.49, "Vzz_axis": "at 76° to its shortest bond (to Gd)", "isotope": "17O", "quadrupole_coupling_size_MHz": 0.854, "highest_NQR_line_MHz": 0.245}, "O3": {"Vzz_1e21_V_per_m2": -1.24, "asymmetry": 0.85, "Vzz_axis": "at 70° to its shortest bond (to Lu)", "isotope": "17O", "quadrupole_coupling_size_MHz": 0.768, "highest_NQR_line_MHz": 0.208}, "O4": {"Vzz_1e21_V_per_m2": 1.18, "asymmetry": 0.76, "Vzz_axis": "at 75° to its shortest bond (to Gd)", "isotope": "17O", "quadrupole_coupling_size_MHz": 0.732, "highest_NQR_line_MHz": 0.202}, "O5": {"Vzz_1e21_V_per_m2": -1.16, "asymmetry": 0.59, "Vzz_axis": "at 31° to its shortest bond (to Gd)", "isotope": "17O", "quadrupole_coupling_size_MHz": 0.719, "highest_NQR_line_MHz": 0.204}, "O6": {"Vzz_1e21_V_per_m2": 1.1, "asymmetry": 0.97, "isotope": "17O", "quadrupole_coupling_size_MHz": 0.679, "highest_NQR_line_MHz": 0.18}}}, "ground_state": {"method": "r²SCAN", "program": "dft", "energy_above_hull_meV_per_atom": 4, "magnetic_order": "ferrimagnetic"}, "notes_on_the_results": {"notes": ["By Löwdin's projections, O1's p orbital along the axis of Vzz holds 1.66 electrons, and the two across it 1.67 each on average; O2's p orbital along the axis of Vzz holds 1.65 electrons, and the two across it 1.67 each on average; O3's p orbital along the axis of Vzz holds 1.68 electrons, and the two across it 1.66 each on average. These counts move charge from anions to cations, so they compare only between sites with like neighbours, and to about 0.03 electron. In our tests an imbalance of under 0.2 electron followed the gradient poorly.", "The gradient at Gd1, Gd2, Gd3, Gd4, Gd5 and Gd6 is less sure than the known error says: in our tests on three metals, Gd's was 0.4 to 1.6 times the measured one.", "Where the asymmetry is near 1, Vzz's sign and axis say little."]}, "run_times": {"this_property": ["r²SCAN single point with electric field gradients (40 atoms, 72 k-points, spin-polarised): 2.5 min on 16 vCPUs (AMD EPYC).", "r²SCAN single point (40 atoms, 72 k-points, spin-polarised): 3.4 min on 16 vCPUs (AMD EPYC).", "Together these used 94 vCPU-minutes."]}}